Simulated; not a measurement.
{"formula": "MnPdPtO6", "space_group": "P-31c", "property": "magnetic ordering temperature, exchange couplings and magnons", "method": {"name": "r²SCAN fit to collinear orders' energies, with a classical Monte Carlo", "program": "The DFT code and UppASD 6.0.2", "known_error": "On insulators in our tests, it came within a quarter of the measured ordering temperature for 8 of 17, and was mostly too high."}, "notes": ["These values belong to the calculated collinear order, which may well not be the real one, and another order would have others.", "The couplings are from the energies of collinear orders, with the relaxed crystal held. 11 runs were made, in cells of up to 36 atoms. The k-meshes have 48 to 144 points.", "The model leaves out anisotropy, which can hold a collinear order against a small gain.", "The Curie–Weiss temperature is much rougher than an ordering temperature, and can have the wrong sign where couplings compete.", "A coupling's neighbours are the number of such pairs that an atom of its first site has, on average.", "With the same couplings, quantum spins S would have mean-field and Curie–Weiss temperatures (S + 1)/S times as large as these classical ones.", "For Cr, Mn, Fe and Ni, r²SCAN's couplings are about 1.2 to 2.2 times too strong (judging by Alaei et al., arXiv:2504.15764). Classical spins order too low, which partly hides that in the temperature.", "The values leave out spin–orbit coupling.", "The remaining notes are on the crystal's structure and ground state.", "r²SCAN can choose the wrong magnetic order, or give one to a crystal that really has none."], "caution": "Some of these results are doubtful; see the notes after them.", "values": {"neel_temperature_K": null, "mean_field_temperature_K": null, "curie_weiss_temperature_K": -137, "model_keeps_the_order": false, "magnon_bandwidth_meV": null, "mean_spins_with_what_they_induce_μB": {"Mn": 3.0}, "chief_couplings": [{"pair": "Mn–Mn", "distance_Å": 4.11, "neighbours": 2, "spins": "opposed", "J_meV": -4.15}, {"pair": "Mn–Mn", "distance_Å": 5.02, "neighbours": 6, "spins": "67% opposed", "J_meV": -2.89}, {"pair": "Mn–Mn", "distance_Å": 6.49, "neighbours": 6, "spins": "33% opposed", "J_meV": -1.62}]}, "structure": {"cell": {"a": 5.022, "c": 8.227}, "sites": [["Mn", "2b", 0, 0, 0], ["Pd", "2c", "1/3", "2/3", 0.25], ["Pt", "2d", "2/3", "1/3", 0.25], ["O", "12i", -0.0001, 0.3311, 0.6198]], "relaxed_in": "r²SCAN", "starting_structure": "a calculated one from the Alexandria database"}, "ground_state": {"method": "r²SCAN", "program": "dft", "energy_above_hull_meV_per_atom": 139, "magnetic_order": "antiferromagnetic"}, "notes_on_the_results": {"notes": ["They are fitted to E = −Σ J e·e over pairs of unit vectors, so a positive J favours parallel spins. There are 4 couplings, out to 8.2 Å, which take in those of longer bonds. Of the couplings, 1 is too small to tell from none, and taken as none. The fit has no separate term for one bond within that reach, at 6.49 Å, so its coupling is either missing or taken in by others. The fit misses the energies by 0.13 meV per spin, where those energies span 23 meV per spin.", "All of one atom's couplings add up to: Mn +10.8 meV. In such a sum each counts as positive where it favours this order. In the model, parallel spins lie 23 meV per spin above this order, with the structure held.", "Cooled in UppASD, the model ends in a spiral or canted state, 3.5 meV per spin below this order. That gain is 38.9% of the cooled state's energy. In that state the Mn–Mn pairs at 5.02 Å that are parallel in this order have a mean cosine of −0.50, and the Mn–Mn pairs at 6.49 Å that are parallel in this order have a mean cosine of −0.61.", "In a classical Monte Carlo (UppASD) the cooled state orders at 43 K, against 68 K in mean field. Since that state isn't the collinear order that was calculated, neither of its temperatures is given as a value.", "The remaining notes are on the crystal's structure and ground state.", "A non-collinear magnetic order, of which none was calculated, is likely to be lower.", "The ground state's band edges weren't searched for again with spin–orbit coupling, so its gap with that may be too wide.", "Without a U, the gap in r²SCAN of a compound with moments on an open d shell can be several times too narrow."]}, "run_times": {"this_property": ["r²SCAN single point, 10 runs (spin-polarised): from 14 s (36 atoms, 75 k-points) to 64 s (36 atoms, 48 k-points) on 16 vCPUs (Intel Xeon), summing to 5.2 min.", "r²SCAN single point (18 atoms, 144 k-points, spin-polarised): 13 s on 4 vCPUs (AMD EPYC).", "UppASD, classical Heisenberg Monte Carlo temperature scan with the model's ground state (4 spins and 28 couplings per cell, supercells of some thousands of spins): 30 s on 16 vCPUs (AMD EPYC).", "Together these used 93 vCPU-minutes."]}}